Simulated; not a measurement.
{"formula": "LiCdTeI", "space_group": "R3m", "property": "electric field gradients and quadrupole couplings", "method": {"name": "r²SCAN+rVV10", "program": "dft", "known_error": "In our tests on 74 crystals, 83 quadrupole couplings of various elements lay typically 10% from the measured ones, and within 25% four times in five, though small ones can be far off."}, "notes": ["The gradients are for atoms at rest. Vzz is the tensor's principal value of largest size. A coupling is the size of eQVzz/h, for the isotope's tabulated quadrupole moment Q (Stone, IAEA, INDC(NDS)-0833, 2021).", "Spin–orbit coupling is left out, which can move the gradients at and beside Te and I. In our tests it moved some heavy elements' by next to nothing, and Bi's in Bi₂Se₃ by over half.", "The remaining notes are on the crystal's structure and ground state.", "The gap in r²SCAN+rVV10 is typically 20 to 30% too narrow, by our tests.", "With spin–orbit coupling a gap in r²SCAN+rVV10 is usually too narrow, so it needn't be nearer the real one than the gap without."], "values": {"sites": {"Li": {"Vzz_1e21_V_per_m2": -0.055, "asymmetry": 0.0, "isotope": "7Li", "quadrupole_coupling_size_MHz": 0.053, "highest_NQR_line_MHz": 0.027}, "Cd": {"Vzz_1e21_V_per_m2": 9.79, "asymmetry": 0.0}, "Te": {"Vzz_1e21_V_per_m2": -19.5, "asymmetry": 0.0}, "I": {"Vzz_1e21_V_per_m2": 11.7, "asymmetry": 0.0, "Vzz_axis": "along c (towards a neighbouring Cd)", "isotope": "127I", "quadrupole_coupling_size_MHz": 195, "highest_NQR_line_MHz": 58.6}}}, "structure": {"cell": {"a": 4.589, "c": 22.259}, "sites": [["Li", "3a", 0, 0, 0], ["Cd", "3a", 0, 0, 0.4948], ["Te", "3a", 0, 0, 0.1233], ["I", "3a", 0, 0, 0.6276]], "relaxed_in": "r²SCAN+rVV10", "starting_structure": "a calculated one from the Alexandria database"}, "ground_state": {"method": "r²SCAN+rVV10", "program": "dft", "energy_above_hull_meV_per_atom": 52, "magnetic_order": "none"}, "notes_on_the_results": {"notes": ["By Löwdin's projections, I's p orbital along the axis of Vzz holds 1.86 electrons, and the two across it 1.90 each on average. These counts move charge from anions to cations, so they compare only between sites with like neighbours, and to about 0.03 electron. In our tests an imbalance of under 0.2 electron followed the gradient poorly."]}, "run_times": {"this_property": ["r²SCAN+rVV10 single point with electric field gradients (4 atoms, 256 k-points): 17 s on 4 vCPUs (Intel Xeon).", "r²SCAN+rVV10 single point (4 atoms, 256 k-points): 17 s on 4 vCPUs (Intel Xeon).", "Together these used 2.3 vCPU-minutes."]}}